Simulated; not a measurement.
{"formula": "CaPd2In5", "space_group": "Immm", "property": "optical response and colour of a metal", "method": {"name": "r²SCAN", "program": "dft", "known_error": "In our tests on 21 metals, its reflectance near 633 nm missed the measured one by 4 percentage points in the median, but by 19 to 28 in copper, TiN and AuAl₂, and in an earlier test by 38 in VN."}, "notes": ["The spectrum is that of independent particles, without local fields or spin–orbit coupling. The free electrons' damping isn't calculated, but taken as 0.1 eV. The transitions between bands are smeared by 0.1 eV, and their lifetimes, which would smooth peaks and dips, are left out.", "A reflectance is a flat surface's at normal incidence, and the colour is that of its mirror reflection in daylight. They and ε are means over polarisations. The film is free-standing and has that mean ε, and the sunlight is AM1.5G. The sphere is far smaller than the wavelength, and a value for a range is a mean over photon energy.", "The lowest plasmon is taken as the first energy at which ε₁ rises through zero with an ε₂ under 2, or under 5 if that zero is sharp. The strongest peak of energy loss can lie far higher. Over 8 eV ε₁ often grazes zero, so the plasmon can be many eV wide, and another zero could have counted. Its energy hasn't been tested against measurement."], "structure": {"cell": {"a": 4.247, "b": 8.114, "c": 10.645}, "sites": [["Ca", "2a", 0, 0, 0], ["Pd", "4j", 0.5, 0, 0.2511], ["In", "2d", 0.5, 0, 0.5], ["In", "8l", 0, 0.1966, 0.3495]], "relaxed_in": "r²SCAN", "starting_structure": "a guess, made by putting other elements into a known structure and scaling its cell"}, "values": {"unscreened_plasma_energy_of_free_electrons_eV": 4.98, "least_unscreened_plasma_energy_over_polarisations_eV": 4.57, "polarisation_of_plasmon_and_onset": "along a", "lowest_plasmon_eV": 11.83, "interband_onset_eV": null, "reflectance_percent": {"450 nm": 62, "550 nm": 67, "633 nm": 69, "650 nm": 70}, "permittivity_at_633_nm": {"ε1": -14, "ε2": 21}, "interband_ε2": {"0.5 eV": 41, "0.75 eV": 48, "1 eV": 51, "1.25 eV": 40, "1.5 eV": 34, "2 eV": 20, "3 eV": 10, "5 eV": 4.6}, "plasmonic_quality_−ε1/ε2_at_633_nm": 0.65, "colour_CIELAB": {"L*": 86, "a*": -1, "b*": 5, "C*": 5}, "sunlight_absorbed_by_an_opaque_piece_percent": 32, "daylight_through_a_10_nm_film_percent": 23, "width_of_hyperbolic_range_eV": 0.0, "absorption_of_a_small_sphere_in_water_um2_per_um3": {"400 to 700 nm": 17, "700 to 1350 nm": 3.6}, "mean_interband_ε2_from_800_to_2500_nm": 43}, "ground_state": {"method": "r²SCAN", "program": "dft", "energy_above_hull_meV_per_atom": 66, "magnetic_order": "none"}, "notes_on_the_results": {"notes": ["The free electrons' plasma energy is 4.98 eV (5.5 along a, 4.6 along b and 4.9 along c). The plasmon is given for light polarised along a, where the crystal conducts best. With the transitions between bands, the lowest plasmon lies at 11.83 eV, where that polarisation's ε₁ rises through zero and ε₂, with the free electrons' part, is 0.67.", "Up to 8 eV, the mean ε₂ of the transitions between bands has a local peak of 53 at 0.9 eV. For light polarised along a, the ε₂ of the transitions between bands is already over 1 at 0.3 eV, the lowest energy that is looked at, so no onset is given. A clear window, in which it stays under 1 just above the plasmon, is looked for only where the plasmon lies under 5 eV.", "At 633 nm, depending on the polarisation, it reflects 69% along a, 66% along b and 72% along c, a contrast of 6 points.", "The absorption of a small sphere of it in water has no strong, clear peak between 0.5 and 5 eV, but rises to 115 μm² per μm³ by 5 eV. The sphere's plasmon needs ε₁ near −3.5 and a small ε₂.", "From 0.70 eV to 0.86 eV, ε₁ is negative for one polarisation and positive for another. But to count as hyperbolic it has to be larger in size than ε₂ in both, and no such range is 0.05 eV wide. Within that stretch it comes nearest at 0.76 eV, where ε is −19 + 43i along a, 6.4 + 57i along b and −11 + 61i along c."]}, "run_times": {"this_property": ["r²SCAN single point with independent-particle optics (8 atoms, 320 k-points, 80-point k-mesh for the optics, 124 bands, k·p interpolation between the k-points): 88 s on 4 vCPUs (AMD EPYC)."]}}